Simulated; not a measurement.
{"formula": "Au4BrCl3", "space_group": "Cmm2", "property": "electric field gradients and quadrupole couplings", "method": {"name": "r²SCAN+rVV10", "program": "dft", "known_error": "These runs use's own PAW data, which differ from the ground state's."}, "notes": ["The gradients are for atoms at rest. Vzz is the tensor's principal value of largest size. A coupling is the size of eQVzz/h, for the isotope's tabulated quadrupole moment Q (Stone, IAEA, INDC(NDS)-0833, 2021). A site's number counts its element's sites in the structure's order.", "Spin–orbit coupling is left out, which can move the gradients at and beside Au. In our tests it moved some heavy elements' by next to nothing, and Bi's in Bi₂Se₃ by over half.", "The remaining notes are on the crystal's structure and ground state.", "In our tests on compounds of Rh, Ir, Pd, Pt or Au with oxygen or a halogen, the gap in r²SCAN+rVV10 was typically 30 to 50% narrower than HSE06's, which may itself be too wide."], "values": {"sites": {"Au1": {"Vzz_1e21_V_per_m2": -26.3, "asymmetry": 0.45, "Vzz_axis": "towards a neighbouring Cl", "isotope": "197Au", "quadrupole_coupling_size_MHz": 348, "highest_NQR_line_MHz": 180}, "Au2": {"Vzz_1e21_V_per_m2": -25.6, "asymmetry": 0.38, "Vzz_axis": "along its bonds to Br and Cl", "isotope": "197Au", "quadrupole_coupling_size_MHz": 339, "highest_NQR_line_MHz": 173}, "Br": {"Vzz_1e21_V_per_m2": -40.8, "asymmetry": 0.62, "isotope": "79Br", "quadrupole_coupling_size_MHz": 304, "highest_NQR_line_MHz": 162}, "Cl1": {"Vzz_1e21_V_per_m2": -19.3, "asymmetry": 0.39, "isotope": "35Cl", "quadrupole_coupling_size_MHz": 38.2, "highest_NQR_line_MHz": 19.6}, "Cl2": {"Vzz_1e21_V_per_m2": -18.9, "asymmetry": 0.4, "isotope": "35Cl", "quadrupole_coupling_size_MHz": 37.3, "highest_NQR_line_MHz": 19.2}, "Cl3": {"Vzz_1e21_V_per_m2": -18.6, "asymmetry": 0.45, "isotope": "35Cl", "quadrupole_coupling_size_MHz": 36.8, "highest_NQR_line_MHz": 19.0}}}, "structure": {"cell": {"a": 5.967, "b": 5.934, "c": 11.3}, "sites": [["Au", "4d", 0.2504, 0, 0], ["Au", "4e", 0, 0.2505, 0.5149], ["Br", "2a", 0, 0, 0.3419], ["Cl", "2a", 0, 0, 0.8414], ["Cl", "2b", 0, 0.5, 0.1594], ["Cl", "2b", 0, 0.5, 0.6765]], "relaxed_in": "r²SCAN+rVV10", "starting_structure": "a calculated one from the Open Quantum Materials Database"}, "ground_state": {"method": "r²SCAN+rVV10", "program": "dft", "energy_above_hull_meV_per_atom": 17, "magnetic_order": "none"}, "notes_on_the_results": {"notes": ["By Löwdin's projections in the DFT code, Au1's d orbitals hold 9.71 electrons, and dxy + dx²−y² − (dxz + dyz)/2 − dz² is +0.22, with z along the axis of Vzz; Au2's d orbitals hold 9.73 electrons, and dxy + dx²−y² − (dxz + dyz)/2 − dz² is +0.20, with z along the axis of Vzz. These counts move charge from anions to cations, so they compare only between sites with like neighbours, and to about 0.03 electron. A positive imbalance makes Vzz more positive, but uneven p orbitals, which aren't counted, often outweigh it.", "The gradient at Au1 and Au2 is less sure than the known error says. Those of linear gold(I) were 11 to 38% too small, and those of square-planar gold(III) up to 1.9 mm/s off, most of all where the measured one is near zero."]}, "run_times": {"this_property": ["r²SCAN+rVV10 single point with electric field gradients (8 atoms, 196 k-points): 24 s on 4 vCPUs (Intel Xeon).", "r²SCAN+rVV10 single point (8 atoms, 196 k-points): 22 s on 4 vCPUs (AMD EPYC).", "Together these used 3.1 vCPU-minutes."]}}